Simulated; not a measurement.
{"material": "ScGe on 3C-SiC(110)", "family": "contacts to silicon carbide", "design": {"semiconductor": "3C-SiC", "face": "(110)", "contact": "ScGe"}, "name": "ScGe on 3C-SiC(110)", "semiconductor": "3C-SiC", "semiconductor_face": "(110)", "contact": "ScGe", "contact_structure": "CrB type", "contact_space_group": "Cmcm", "spin": "none, so any magnetic order is left out", "terminating_element": null, "segregated_element": null, "method": "Periodic cells of alternating semiconductor and contact, each with two interfaces and its own orientation of the contact, which takes the strain. The learned potential PET-MAD chose each cell's endings and arrangement. Our DFT code then relaxed all but the semiconductor's middle in r²SCAN (PAW, 480 eV). A barrier joins r²SCAN's Fermi level to the bulk's HSE06 band edges through the electrostatic potential in that middle, with spin–orbit coupling in the valence edge. It and the interface energy are means of the cell's two interfaces. The interface energy is against the bulk semiconductor and the strained contact, whose strain energy is the learned potential's, at the chemical potentials given, which are in the middle of any range that is left free, and against the pure element for any added atoms. That with no reservoir has each cell at the potentials that favour it least, of those that the two crystals allow. A relaxation has settled once its forces are under 0.12 eV/Å and the next step promises under 0.03 eV, or once they are under 0.35 eV/Å and two steps have gained under 0.03 eV.", "check_against_measurements": {"summary": "This method failed its comparison with measurements on such contacts. Against 8 published barriers of cleanly laid or reacted contacts on bare 6H-SiC, it was 0.39 eV off (root mean square), and 0.18 eV too high on average. Seven more, on oxygen-covered 3C-SiC, were 0.71 eV too low. Over all 15, the difference between two contacts was 0.51 eV off, which is worse than the 0.41 eV of predicting none, and had the right sign in only 12 of 23 pairs that differ by 0.2 eV or more. Most compounds, and interface energies, are unchecked. The calculated gaps are 0.11 to 0.14 eV under the measured ones in Hara's thesis (Kyoto University). So these values are this method's, and aren't known to be a real contact's.", "properties": {}}, "notes": ["every interface is clean and at 0 K; the search lets the outer 3 to 4 Å of each crystal mix, which for a reactive metal can take up most or all of the contact, as that may be only 11 Å thick", "the search is short and can miss the lowest arrangement, and the barriers have no image lowering or band bending", "the k-mesh is shifted to leave out the zone's centre, so states at a band's very edge aren't sampled; a negative barrier means that the Fermi level lies in the band, and its size is rough", "VASP supplied the band edges' small steps from the k-mesh to the true extrema, and the spin–orbit shift"], "electron_barrier_eV": 0.49, "hole_barrier_eV": 1.73, "hse06_band_gap_eV": 2.22, "interface_energy_J_per_m2": 1.78, "interface_energy_with_no_reservoir_J_per_m2": 2.41, "values_are": "means over the cells", "cells_without_a_result": 0, "barrier_standard_error_eV": 0.25, "barrier_standard_error_is": "from these cells' scatter", "chemical_potentials_against_the_elements_eV": {"Si": -0.36, "C": -0.36, "Sc": -0.91, "Ge": -0.91}, "cells": [{"contact_face": "(110)", "contact_strains_percent": [0.1, -1.7], "area_angstrom2": 40.2, "formula": "C34Ge12Sc16Si36", "electron_barrier_eV": 0.24, "hole_barrier_eV": 1.98, "interface_energy_J_per_m2": 1.69, "k_mesh": [6, 4, 1], "largest_force_eV_per_angstrom": 0.083, "relaxation_settled": true, "thickest_mixed_layer_angstrom": 0.0, "contact_atoms": 28, "contact_atoms_over_3.6_angstrom_from_the_semiconductors": 19, "structure_from_the_learned_potential": {"lattice_angstrom": [[3.079, 4.354, 0.0], [-6.157, 4.354, 0.0], [4.001, 0.215, 31.786]], "species": ["Ge", "Ge", "Ge", "Ge", "Sc", "Sc", "Sc", "Sc", "Si", "C", "C", "Si", "Si", "Si", "C", "Si", "C", "C", "Si", "Si", "C", "Si", "C", "Si", "C", "Si", "C", "Si", "C", "Si", "C", "Si", "C", "Si", "C", "Si", "C", "Si", "C", "Si", "C", "Si", "C", "Si", "C", "Si", "C", "Si", "C", "Si", "C", "Si", "C", "Si", "C", "Si", "C", "Si", "C", "Si", "C", "Si", "C", "Si", "C", "Si", "C", "Si", "C", "C", "C", "Si", "Si", "Si", "Si", "C", "C", "Si", "Sc", "Sc", "Sc", "Sc", "Ge", "Ge", "Ge", "Ge", "Sc", "Sc", "Sc", "Sc", "Ge", "Ge", "Ge", "Ge", "Sc", "Sc", "Sc", "Sc"], "cartesian_positions_angstrom": [[-2.578, 4.798, -12.456], [0.382, 2.704, -12.39], [-5.131, 4.556, -11.985], [-2.126, 2.381, -11.785], [-3.448, 6.816, -10.852], [-0.498, 4.673, -10.482], [-0.389, 1.251, -9.944], [-3.748, 3.909, -9.699], [-1.901, 6.143, -8.613], [-3.071, 7.722, -8.619], [-0.103, 3.272, -8.546], [1.536, 2.273, -8.438], [-1.861, 2.529, -8.219], [-6.153, 4.365, -7.006], [1.502, 5.455, -6.957], [-0.019, 4.336, -6.98], [-4.581, 5.411, -6.958], [-1.534, 5.452, -6.891], [-3.007, 4.319, -6.852], [-1.549, 6.545, -5.379], [-3.08, 3.242, -5.349], [-4.609, 6.528, -5.392], [-3.085, 7.64, -5.433], [-1.534, 2.164, -5.373], [0.002, 3.256, -5.413], [-3.079, 4.354, -3.848], [-1.539, 5.442, -3.848], [-6.157, 4.354, -3.848], [-4.618, 5.442, -3.848], [0.0, 4.354, -3.848], [-1.539, 1.088, -3.848], [-1.539, 6.531, -2.309], [-3.079, 3.265, -2.309], [-4.618, 6.531, -2.309], [-3.079, 7.619, -2.309], [-1.539, 2.177, -2.309], [0.0, 3.265, -2.309], [-3.079, 4.354, -0.77], [-1.539, 5.442, -0.77], [-6.157, 4.354, -0.77], [-4.618, 5.442, -0.77], [0.0, 4.354, -0.77], [-1.539, 1.088, -0.77], [-1.539, 6.531, 0.77], [-3.079, 3.265, 0.77], [-4.618, 6.531, 0.77], [-3.079, 7.619, 0.77], [-1.539, 2.177, 0.77], [0.0, 3.265, 0.77], [-3.079, 4.354, 2.309], [-1.539, 5.442, 2.309], [-6.157, 4.354, 2.309], [-4.618, 5.442, 2.309], [0.0, 4.354, 2.309], [-1.539, 1.088, 2.309], [-1.539, 6.531, 3.848], [-3.079, 3.265, 3.848], [-4.618, 6.531, 3.848], [-3.079, 7.619, 3.848], [-1.539, 2.177, 3.848], [0.0, 3.265, 3.848], [-3.074, 4.34, 5.372], [-1.538, 5.432, 5.411], [-6.167, 4.367, 5.38], [-4.62, 5.418, 5.35], [0.009, 4.352, 5.391], [-1.545, 1.11, 5.435], [-4.55, 6.491, 6.857], [-3.078, 7.622, 6.889], [-3.118, 3.275, 6.946], [0.039, 3.238, 6.956], [-1.557, 6.511, 6.98], [-1.534, 2.193, 7.007], [-3.404, 4.678, 8.223], [0.005, 4.459, 8.432], [-1.64, 5.448, 8.544], [-1.524, 1.202, 8.628], [2.72, 3.969, 8.602], [0.888, 1.712, 9.721], [-1.902, 3.453, 9.95], [-1.938, 6.971, 10.458], [1.197, 4.663, 10.846], [-3.388, 4.942, 11.797], [-0.328, 2.65, 11.991], [-2.914, 2.394, 12.402], [-5.838, 4.547, 12.444], [-1.223, 4.72, 13.532], [-4.237, 6.884, 13.539], [-4.177, 3.734, 14.523], [-1.134, 1.537, 14.519], [-2.554, 6.035, 15.586], [0.504, 3.857, 15.576], [-1.988, 3.586, 16.216], [-5.07, 5.757, 16.208], [-0.352, 5.905, 17.284], [-3.438, 8.05, 17.264], [-3.399, 4.916, 18.287], [-0.256, 2.712, 18.25]]}, "structure_relaxed_in_r2scan": {"lattice_angstrom": [[3.079, 4.354, 0.0], [-6.157, 4.354, 0.0], [4.006, 0.234, 31.785]], "species": ["Ge", "Ge", "Ge", "Ge", "Sc", "Sc", "Sc", "Sc", "Si", "C", "C", "Si", "Si", "Si", "C", "Si", "C", "C", "Si", "Si", "C", "Si", "C", "Si", "C", "Si", "C", "Si", "C", "Si", "C", "Si", "C", "Si", "C", "Si", "C", "Si", "C", "Si", "C", "Si", "C", "Si", "C", "Si", "C", "Si", "C", "Si", "C", "Si", "C", "Si", "C", "Si", "C", "Si", "C", "Si", "C", "Si", "C", "Si", "C", "Si", "C", "Si", "C", "C", "C", "Si", "Si", "Si", "Si", "C", "C", "Si", "Sc", "Sc", "Sc", "Sc", "Ge", "Ge", "Ge", "Ge", "Sc", "Sc", "Sc", "Sc", "Ge", "Ge", "Ge", "Ge", "Sc", "Sc", "Sc", "Sc"], "cartesian_positions_angstrom": [[-2.614, 4.79, -12.45], [0.379, 2.678, -12.406], [-5.144, 4.537, -11.993], [-2.131, 2.355, -11.81], [-3.445, 6.812, -10.843], [-0.482, 4.667, -10.522], [-0.356, 1.273, -9.948], [-3.716, 3.881, -9.734], [-1.87, 6.159, -8.62], [-3.063, 7.74, -8.626], [-0.115, 3.257, -8.524], [1.544, 2.285, -8.443], [-1.876, 2.507, -8.22], [-6.158, 4.379, -7.007], [1.49, 5.456, -6.935], [-0.024, 4.333, -6.982], [-4.585, 5.428, -6.948], [-1.536, 5.455, -6.887], [-3.007, 4.329, -6.871], [-1.545, 6.549, -5.388], [-3.081, 3.25, -5.348], [-4.608, 6.53, -5.395], [-3.084, 7.642, -5.425], [-1.539, 2.163, -5.374], [-0.002, 3.255, -5.404], [-3.079, 4.354, -3.848], [-1.539, 5.442, -3.848], [-6.157, 4.354, -3.848], [-4.618, 5.442, -3.848], [0.0, 4.354, -3.848], [-1.539, 1.088, -3.848], [-1.539, 6.531, -2.309], [-3.079, 3.265, -2.309], [-4.618, 6.531, -2.309], [-3.079, 7.619, -2.309], [-1.539, 2.177, -2.309], [0.0, 3.265, -2.309], [-3.079, 4.354, -0.77], [-1.539, 5.442, -0.77], [-6.157, 4.354, -0.77], [-4.618, 5.442, -0.77], [0.0, 4.354, -0.77], [-1.539, 1.088, -0.77], [-1.539, 6.531, 0.77], [-3.079, 3.265, 0.77], [-4.618, 6.531, 0.77], [-3.079, 7.619, 0.77], [-1.539, 2.177, 0.77], [0.0, 3.265, 0.77], [-3.079, 4.354, 2.309], [-1.539, 5.442, 2.309], [-6.157, 4.354, 2.309], [-4.618, 5.442, 2.309], [0.0, 4.354, 2.309], [-1.539, 1.088, 2.309], [-1.539, 6.531, 3.848], [-3.079, 3.265, 3.848], [-4.618, 6.531, 3.848], [-3.079, 7.619, 3.848], [-1.539, 2.177, 3.848], [0.0, 3.265, 3.848], [-3.079, 4.337, 5.374], [-1.542, 5.43, 5.405], [-6.165, 4.37, 5.388], [-4.621, 5.424, 5.349], [0.01, 4.353, 5.397], [-1.544, 1.113, 5.426], [-4.55, 6.499, 6.873], [-3.08, 7.624, 6.882], [-3.129, 3.276, 6.93], [0.034, 3.253, 6.951], [-1.564, 6.507, 6.982], [-1.538, 2.204, 7.01], [-3.417, 4.659, 8.234], [0.009, 4.469, 8.448], [-1.659, 5.433, 8.53], [-1.514, 1.212, 8.627], [2.734, 3.976, 8.609], [0.883, 1.688, 9.738], [-1.887, 3.482, 9.967], [-1.937, 6.971, 10.493], [1.209, 4.655, 10.849], [-3.374, 4.948, 11.816], [-0.318, 2.668, 11.988], [-2.889, 2.402, 12.405], [-5.832, 4.554, 12.446], [-1.21, 4.72, 13.532], [-4.237, 6.909, 13.54], [-4.178, 3.744, 14.527], [-1.13, 1.546, 14.529], [-2.546, 6.045, 15.587], [0.506, 3.863, 15.58], [-1.991, 3.587, 16.214], [-5.07, 5.756, 16.205], [-0.348, 5.898, 17.258], [-3.441, 8.067, 17.25], [-3.4, 4.924, 18.279], [-0.265, 2.708, 18.245]]}}, {"contact_face": "(111)", "contact_strains_percent": [0.1, -6.9], "area_angstrom2": 26.8, "formula": "C25Ge9Sc10Si24", "electron_barrier_eV": 0.74, "hole_barrier_eV": 1.48, "interface_energy_J_per_m2": 1.87, "k_mesh": [6, 6, 1], "largest_force_eV_per_angstrom": 0.093, "relaxation_settled": true, "thickest_mixed_layer_angstrom": 0.0, "contact_atoms": 19, "contact_atoms_over_3.6_angstrom_from_the_semiconductors": 10, "structure_from_the_learned_potential": {"lattice_angstrom": [[3.079, 4.354, 0.0], [-3.079, 4.354, 0.0], [-0.035, 3.83, 31.969]], "species": ["Ge", "Sc", "Ge", "Sc", "C", "Sc", "Si", "C", "Si", "C", "Si", "C", "C", "Si", "Si", "C", "Si", "C", "Si", "C", "Si", "C", "Si", "C", "Si", "C", "Si", "C", "Si", "C", "Si", "C", "Si", "C", "Si", "C", "Si", "C", "Si", "C", "Si", "C", "Si", "C", "Si", "C", "C", "Si", "Si", "C", "Si", "Si", "C", "C", "Ge", "Sc", "Sc", "Ge", "Ge", "Sc", "Sc", "Ge", "Ge", "Sc", "Sc", "Ge", "Ge", "Sc"], "cartesian_positions_angstrom": [[-0.637, 7.616, -12.73], [1.289, 5.729, -12.616], [-0.791, 5.774, -10.717], [0.085, 3.189, -10.705], [1.371, 5.88, -10.326], [0.039, 8.582, -10.298], [1.498, 6.545, -8.523], [-0.008, 3.216, -8.487], [1.575, 2.286, -8.352], [0.017, 7.64, -8.353], [0.005, 4.327, -6.98], [1.529, 5.428, -6.964], [-1.527, 5.424, -6.927], [-0.002, 0.019, -6.904], [-1.533, 6.537, -5.379], [0.0, 7.627, -5.367], [-1.546, 2.174, -5.406], [-0.001, 3.263, -5.4], [-3.079, 4.354, -3.848], [-1.539, 5.442, -3.848], [0.0, 4.354, -3.848], [1.539, 5.442, -3.848], [-1.539, 6.531, -2.309], [0.0, 7.619, -2.309], [-1.539, 2.177, -2.309], [0.0, 3.265, -2.309], [-3.079, 4.354, -0.77], [-1.539, 5.442, -0.77], [0.0, 4.354, -0.77], [1.539, 5.442, -0.77], [-1.539, 6.531, 0.77], [0.0, 7.619, 0.77], [-1.539, 2.177, 0.77], [0.0, 3.265, 0.77], [-3.079, 4.354, 2.309], [-1.539, 5.442, 2.309], [0.0, 4.354, 2.309], [1.539, 5.442, 2.309], [-1.539, 6.531, 3.848], [0.0, 7.619, 3.848], [-1.539, 2.177, 3.848], [0.0, 3.265, 3.848], [-3.086, 4.358, 5.393], [-1.538, 5.437, 5.385], [0.006, 4.356, 5.382], [1.537, 5.455, 5.393], [0.017, 3.242, 6.911], [-1.538, 2.197, 6.961], [-1.539, 6.505, 6.958], [-0.017, 7.606, 6.954], [0.043, 4.42, 8.367], [-0.038, 0.102, 8.399], [-1.53, 5.383, 8.424], [1.535, 5.494, 8.456], [0.287, 3.276, 10.494], [-1.539, 5.226, 10.608], [1.486, 5.808, 10.761], [-0.358, 7.735, 10.913], [-0.726, 5.921, 13.138], [0.484, 3.482, 13.19], [-2.65, 4.16, 13.806], [1.627, 6.072, 13.857], [1.239, 4.238, 15.764], [-0.655, 6.143, 15.862], [-0.709, 2.508, 16.492], [-2.585, 4.431, 16.651], [0.066, 6.91, 18.441], [1.285, 4.489, 18.563]]}, "structure_relaxed_in_r2scan": {"lattice_angstrom": [[3.079, 4.354, 0.0], [-3.079, 4.354, 0.0], [-0.053, 3.86, 31.979]], "species": ["Ge", "Sc", "Ge", "Sc", "C", "Sc", "Si", "C", "Si", "C", "Si", "C", "C", "Si", "Si", "C", "Si", "C", "Si", "C", "Si", "C", "Si", "C", "Si", "C", "Si", "C", "Si", "C", "Si", "C", "Si", "C", "Si", "C", "Si", "C", "Si", "C", "Si", "C", "Si", "C", "Si", "C", "C", "Si", "Si", "C", "Si", "Si", "C", "C", "Ge", "Sc", "Sc", "Ge", "Ge", "Sc", "Sc", "Ge", "Ge", "Sc", "Sc", "Ge", "Ge", "Sc"], "cartesian_positions_angstrom": [[-0.604, 7.617, -12.716], [1.317, 5.716, -12.593], [-0.766, 5.773, -10.716], [0.071, 3.173, -10.689], [1.35, 5.873, -10.318], [0.028, 8.584, -10.29], [1.487, 6.545, -8.504], [-0.012, 3.212, -8.482], [1.577, 2.296, -8.347], [0.015, 7.647, -8.347], [0.0, 4.327, -6.966], [1.525, 5.428, -6.959], [-1.526, 5.428, -6.933], [-0.002, 0.026, -6.897], [-1.531, 6.54, -5.378], [0.001, 7.63, -5.368], [-1.548, 2.176, -5.402], [-0.002, 3.26, -5.399], [-3.079, 4.354, -3.848], [-1.539, 5.442, -3.848], [0.0, 4.354, -3.848], [1.539, 5.442, -3.848], [-1.539, 6.531, -2.309], [0.0, 7.619, -2.309], [-1.539, 2.177, -2.309], [0.0, 3.265, -2.309], [-3.079, 4.354, -0.77], [-1.539, 5.442, -0.77], [0.0, 4.354, -0.77], [1.539, 5.442, -0.77], [-1.539, 6.531, 0.77], [0.0, 7.619, 0.77], [-1.539, 2.177, 0.77], [0.0, 3.265, 0.77], [-3.079, 4.354, 2.309], [-1.539, 5.442, 2.309], [0.0, 4.354, 2.309], [1.539, 5.442, 2.309], [-1.539, 6.531, 3.848], [0.0, 7.619, 3.848], [-1.539, 2.177, 3.848], [0.0, 3.265, 3.848], [-3.086, 4.36, 5.388], [-1.537, 5.435, 5.385], [0.006, 4.355, 5.377], [1.536, 5.453, 5.39], [0.015, 3.238, 6.91], [-1.541, 2.196, 6.943], [-1.539, 6.503, 6.94], [-0.017, 7.604, 6.954], [0.043, 4.416, 8.35], [-0.034, 0.107, 8.386], [-1.523, 5.379, 8.418], [1.534, 5.482, 8.436], [0.324, 3.298, 10.505], [-1.525, 5.235, 10.593], [1.501, 5.835, 10.681], [-0.335, 7.776, 10.996], [-0.738, 5.939, 13.148], [0.47, 3.502, 13.169], [-2.656, 4.187, 13.81], [1.617, 6.089, 13.894], [1.237, 4.245, 15.764], [-0.659, 6.146, 15.88], [-0.709, 2.516, 16.516], [-2.595, 4.43, 16.669], [0.076, 6.923, 18.454], [1.307, 4.495, 18.582]]}}], "notes_on_the_results": {"notes": ["the search could add or remove atoms at the chemical potentials given, as if from a reservoir, and the interface energy includes what that gained; had the two crystals been their only source, with pure elements left over, the same cells would give 2.41 J/m², or less if those elements reacted in turn"]}, "run_times": ["structure search with the learned potential PET-MAD, 2 runs (68 to 98 atoms): 368 to 639 s each on 16 vCPUs (AMD EPYC).", "r²SCAN relaxation in our DFT code, 2 runs (68 to 98 atoms): 57 to 65 s each on 16 vCPUs (AMD EPYC, Intel Xeon).", "r²SCAN single point in our DFT code (98 atoms): 135 s on 16 vCPUs (AMD EPYC).", "r²SCAN single point in our DFT code (68 atoms): 36 s on 16 vCPUs (AMD EPYC)."]}